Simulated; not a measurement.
{"formula": "Sc2Rh2In3", "space_group": "C2/m", "property": "electric field gradients and quadrupole couplings", "method": {"name": "r²SCAN", "program": "dft", "known_error": "In our tests on 74 crystals, 83 quadrupole couplings of various elements lay typically 10% from the measured ones, and within 25% four times in five, though small ones can be far off."}, "notes": ["The gradients are for atoms at rest. Vzz is the tensor's principal value of largest size. A coupling is the size of eQVzz/h, for the isotope's tabulated quadrupole moment Q (Stone, IAEA, INDC(NDS)-0833, 2021). A site's number counts its element's sites in the structure's order.", "Spin–orbit coupling is left out, which can move the gradients at and beside In. In our tests it moved some heavy elements' by next to nothing, and Bi's in Bi₂Se₃ by over half."], "caution": "Some of these results are doubtful; see the notes after them.", "values": {"sites": {"Sc": {"Vzz_1e21_V_per_m2": -2.84, "asymmetry": 0.46, "isotope": "45Sc", "quadrupole_coupling_size_MHz": 15.1, "highest_NQR_line_MHz": 3.17}, "Rh": {"Vzz_1e21_V_per_m2": 6.42, "asymmetry": 0.32}, "In1": {"Vzz_1e21_V_per_m2": 23.7, "asymmetry": 0.82, "Vzz_axis": "at 85° to its shortest bond (to Rh)", "isotope": "115In", "quadrupole_coupling_size_MHz": 442, "highest_NQR_line_MHz": 69.4}, "In2": {"Vzz_1e21_V_per_m2": -7.68, "asymmetry": 0.23, "Vzz_axis": "towards a neighbouring In", "isotope": "115In", "quadrupole_coupling_size_MHz": 143, "highest_NQR_line_MHz": 23.8}}}, "structure": {"cell": {"a": 9.578, "b": 4.335, "c": 7.071, "beta": 109.21}, "sites": [["Sc", "4i", 0.3465, 0, 0.1959], ["Rh", "4i", 0.3522, 0, 0.8129], ["In", "2a", 0, 0, 0], ["In", "4i", 0.1324, 0, 0.4512]], "relaxed_in": "r²SCAN", "starting_structure": "a calculated one from the Alexandria database"}, "ground_state": {"method": "r²SCAN", "program": "dft", "energy_above_hull_meV_per_atom": 62, "magnetic_order": "none"}, "notes_on_the_results": {"notes": ["By Löwdin's projections, In1's p orbital along the axis of Vzz holds 0.67 electrons, and the two across it 0.87 each on average; In2's p orbital along the axis of Vzz holds 0.84 electrons, and the two across it 0.77 each on average. These counts move charge from anions to cations, so they compare only between sites with like neighbours, and to about 0.03 electron. In our tests an imbalance of under 0.2 electron followed the gradient poorly.", "At Sc and Rh, a coarser mesh of k-points may change the gradient by up to a quarter, or by 0.04 × 10²¹ V/m² where it is small.", "Where the asymmetry is near 1, Vzz's sign and axis say little."]}, "run_times": {"this_property": ["r²SCAN single point with electric field gradients, 2 runs (7 atoms): 16 s (1,512 k-points) and 33 s (3,072 k-points) on 16 vCPUs (AMD EPYC).", "r²SCAN single point (7 atoms, 756 k-points): 12 s on 16 vCPUs (AMD EPYC).", "Together these used 16 vCPU-minutes."]}}